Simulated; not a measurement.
{"series": "Capture at the levels of Pb_Mg in rock-salt MgO", "what_changes": "the charge", "about": "These values are gathered from the members' own records, and the series may have further members that aren't given here. A pair of members is compared in the methods that have both. The methods disagree on it if two put it in opposite orders, each by more than any stated margin, and it's otherwise too close to tell if one is within that margin. Signs are counted likewise. A percentage is null where the mean size is within the margin. Agreement between methods doesn't show that they're right.", "quantities": [{"quantity": "the level above the valence band, in eV", "methods_and_checks": ["DFT, in supercells of 120 to 224 sites, with the screened hybrid HSE06, r²SCAN with 1/ε∞ of exact exchange (DD-r²SCAN), the middle-range hybrid HISS and plain r²SCAN. Each has its own band edges and its own curves, along the line between the two charges' minima. A small v is a vacancy. HSE06's levels passed their lab check, missing 55 measured ones, mostly in Si, Ge and GaN, by 0.13 eV on average (10% of the gap), while HISS's and r²SCAN's failed it. HSE06's differences within a host missed by 0.14 eV, nearly their own mean size, its only three in oxides were about 0.4 eV too shallow, and no gate oxide or silicon nitride was checked."], "members": [{"member": "(+2/+1)", "HSE06": 2.95, "DD-r²SCAN": 4.11, "HISS": 3.69, "r²SCAN": 2.1}, {"member": "(+1/0)", "HSE06": 3.1, "DD-r²SCAN": 4.21, "HISS": 3.72, "r²SCAN": 2.36}], "agreement": {"margin": 0.03, "all methods": {"on_each_member's_sign": {"disagree": 0}, "on_each_pair's_order": {"agree": 0, "disagree": 0}}, "DD-r²SCAN against HSE06": {"on_each_member's_sign": {"disagree": 0}, "on_each_pair's_order": {"disagree": 0}, "mean_difference": 1.14, "mean_absolute_difference_as_percent_of_the_mean_size": 37.5, "mean_absolute_difference_in_changes_between_members_as_percent_of_their_mean_size": 33.3}, "HISS against HSE06": {"on_each_member's_sign": {"disagree": 0}, "on_each_pair's_order": {"agree": 0, "disagree": 0}, "mean_difference": 0.68, "mean_absolute_difference_as_percent_of_the_mean_size": 22.5, "mean_absolute_difference_in_changes_between_members_as_percent_of_their_mean_size": 80.0}, "r²SCAN against HSE06": {"on_each_member's_sign": {"disagree": 0}, "on_each_pair's_order": {"disagree": 0}, "mean_difference": -0.795, "mean_absolute_difference_as_percent_of_the_mean_size": 26.3, "mean_absolute_difference_in_changes_between_members_as_percent_of_their_mean_size": 73.3}}}, {"quantity": "the mean of the two charges' relaxation energies, in eV", "methods_and_checks": ["DFT, in supercells of 120 to 224 sites, with the screened hybrid HSE06, r²SCAN with 1/ε∞ of exact exchange (DD-r²SCAN), the middle-range hybrid HISS and plain r²SCAN. Each has its own band edges and its own curves, along the line between the two charges' minima. A small v is a vacancy. These missed their lab check: 20 in HSE06, mostly in GaN, were too large by 0.17 eV on average (53% of their mean), as an offset and not a factor, though changes within a host were good to 28%."], "members": [{"member": "(+2/+1)", "HSE06": 1.45, "DD-r²SCAN": 1.58, "HISS": 1.6, "r²SCAN": 1.36}, {"member": "(+1/0)", "HSE06": 1.19, "DD-r²SCAN": 1.29, "r²SCAN": 1.13}]}, {"quantity": "the classical barrier to capturing an electron, in eV, where the level is in the gap and the curves give one under 2.5", "methods_and_checks": ["DFT, in supercells of 120 to 224 sites, with the screened hybrid HSE06, r²SCAN with 1/ε∞ of exact exchange (DD-r²SCAN), the middle-range hybrid HISS and plain r²SCAN. Each has its own band edges and its own curves, along the line between the two charges' minima. A small v is a vacancy. These missed their lab check: half of 16 in HSE06 were 0.12 to 2.3 eV where the measured activation energy is under 0.09, so a high one doesn't show that the real capture is slow."], "members": [{"member": "(+2/+1)", "note": "DD-r²SCAN's rests on an extended curve."}, {"member": "(+1/0)"}]}, {"quantity": "the classical barrier to capturing a hole, in eV, where the level is in the gap and the curves give one under 2.5", "methods_and_checks": ["DFT, in supercells of 120 to 224 sites, with the screened hybrid HSE06, r²SCAN with 1/ε∞ of exact exchange (DD-r²SCAN), the middle-range hybrid HISS and plain r²SCAN. Each has its own band edges and its own curves, along the line between the two charges' minima. A small v is a vacancy. These missed their lab check: half of 16 in HSE06 were 0.12 to 2.3 eV where the measured activation energy is under 0.09, so a high one doesn't show that the real capture is slow."], "members": [{"member": "(+2/+1)"}, {"member": "(+1/0)"}]}]}